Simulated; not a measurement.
{"formula": "Nb2Co7", "space_group": "Fmmm", "property": "plasma frequency and Fermi velocity", "method": {"name": "r²SCAN", "program": "The DFT code and BoltzTraP2 26.3.1", "known_error": "In our tests on 28 metals, its plasma frequencies missed the measured ones by 13% in the median and were mostly too high, most of all in the magnets Fe and FeSn, at 1.7 and 2.6 times the measured."}, "notes": ["BoltzTraP2 interpolated the bands from 313 irreducible k-points. The sums over the Fermi surface are at 300 K, without spin–orbit coupling. The plasma frequency is Drude's, unscreened. All electrons are taken to have one mean free path λ, which isn't calculated. Correlations that make electrons heavier are left out.", "These are the figures of the magnetic order that is given, and can change much with that order.", "The remaining notes are on the crystal's structure and ground state.", "r²SCAN puts the magnetic metals Cr, Fe and Co too low in energy beside many of their compounds, so one that has been made can seem unstable, most of all where that element is among its competing phases.", "r²SCAN can give a metal moments that are too large, or that the real one lacks, and can choose the wrong order."], "values": {"plasma_frequency_eV": 2.91, "rms_fermi_velocity_1e5_m_per_s": 2.03, "resistivity_times_mean_free_path_1e-16_ohm_m2": 14.0, "lowest_plasma_frequency_eV": 2.85, "highest_plasma_frequency_eV": 2.98, "resistivity_times_mean_free_path_along_best_axis_1e-16_ohm_m2": 13.3, "resistivity_times_mean_free_path_along_worst_axis_1e-16_ohm_m2": 15.1, "spin_polarisation_of_current_percent": 31}, "structure": {"cell": {"a": 4.456, "b": 8.31, "c": 11.884}, "sites": [["Nb", "8i", 0, 0, 0.3665], ["Co", "4a", 0, 0, 0], ["Co", "8e", 0.25, 0.25, 0], ["Co", "16m", 0, 0.1625, 0.1763]], "relaxed_in": "r²SCAN", "starting_structure": "a calculated one from the Materials Cloud three-dimensional crystals database, as copied in the data set Massive Atomic Diversity"}, "ground_state": {"method": "r²SCAN", "program": "dft", "energy_above_hull_meV_per_atom": 11, "magnetic_order": "ferromagnetic"}, "notes_on_the_results": {"notes": ["The plasma frequency is 2.98 eV along b, 2.89 along a and 2.85 along c, with a root mean square of 2.91.", "The resistivity times λ is 13.3 × 10⁻¹⁶ Ω m² along a, 13.8 along b and 15.1 along c, with a harmonic mean of 14.0.", "The mean plasma frequency is 2.36 eV for the majority spin and 1.70 eV for the minority spin, which add in squares. In these sums the two spins have 0.28 and 0.68 states per eV and atom, with root-mean-square velocities of 3.04 and 1.42 × 10⁵ m/s. With one relaxation time, the current's spin polarisation is 31%, in favour of the majority spin.", "The remaining notes are on the crystal's structure and ground state.", "The crystal's relaxation began in space group C2/m with 9 atoms in the primitive cell, and ended within 0.03 Å of the higher symmetry of space group Fmmm."]}, "run_times": {"this_property": ["r²SCAN single point with band energies, 3 runs (9 atoms, 864 k-points, spin-polarised): from 50 s (bands at 147 k-points) to 78 s (bands at 320 k-points) on 16 vCPUs (AMD EPYC), summing to 3.1 min.", "BoltzTraP2, band interpolation and Boltzmann transport, 2 runs (9 atoms, 16 bands): 6 s (147 irreducible k-points) and 9 s (313 irreducible k-points) on 4 vCPUs (AMD EPYC).", "Together these used 51 vCPU-minutes."]}}